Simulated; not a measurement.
{"formula": "Y2BiSbO8", "space_group": "Cmmm", "property": "relaxed structure and formation energy", "method": {"name": "r²SCAN", "program": "dft", "known_error": "On oxides and halides in our tests, it missed measured formation enthalpies by 0.07 eV per atom and volumes by 1% on average. Its competing phases and elements may have used any of our builds. Put on one zero, their energies agreed within 0.13 meV per atom in nine of ten, but about one magnetic run in fifty ended in another state."}, "notes": ["A learned potential took the relaxation's first steps, and DFT finished it. No distortion of lower symmetry was looked for, except any that an order of spins or orbitals brings, so the crystal may be unstable against one.", "The values with spin–orbit coupling rest on a further run, with no atom moved. All the others leave it out. In our tests on four compounds of Pb, formation energies lay 0.12 eV per atom below measured enthalpies on average without the coupling, and 0.03 below with it.", "The hull is built from a list of measured and predicted phases of these elements, in the same method. Most of those were relaxed by a learned potential and then loosely by DFT, which in a few left the potential's cell as it was.", "In our tests the cohesive energies of 22 transition metals missed by 0.4 eV per atom on average, and a compound carries its elements' errors in proportion.", "Without spin–orbit coupling, which lowers free atoms of Tl, Pb, Bi and Po, the cohesive energy is too high.", "A label such as O1 counts that element's sites, in the structure's order.", "Our list of phases has no other structure of this formula, so none was compared."], "structure": {"cell": {"a": 6.912, "b": 7.223, "c": 6.652}, "sites": [["Y", "4k", 0, 0, 0.2558], ["Bi", "2b", 0.5, 0, 0], ["Sb", "2c", 0.5, 0, 0.5], ["O", "4g", 0.206, 0, 0], ["O", "4h", 0.2182, 0, 0.5], ["O", "8n", 0, 0.3181, 0.2629]], "relaxed_in": "r²SCAN", "before_relaxation": {"source": "a calculated one from the Alexandria database", "space_group": "Cmmm", "cell": {"a": 6.997, "b": 7.323, "c": 6.733}, "sites": [["Y", "4k", 0, 0, 0.256], ["Bi", "2b", 0.5, 0, 0], ["Sb", "2c", 0.5, 0, 0.5], ["O", "4g", 0.2029, 0, 0], ["O", "4h", 0.2171, 0, 0.5], ["O", "8n", 0, 0.3174, 0.2639]]}}, "values": {"formation_energy_eV_per_atom": -2.339, "energy_above_hull_meV_per_atom": 83, "cohesive_energy_eV_per_atom": 5.32, "band_gap_eV": 0.92, "gap_is_direct": true, "least_direct_gap_eV": 0.92, "density_g_per_cm3": 6.37, "volume_Å3_per_atom": 13.84, "magnetic_order": "none", "formation_energy_with_spin_orbit_eV_per_atom": -2.296, "band_gap_with_spin_orbit_eV": 0.95, "least_direct_gap_with_spin_orbit_eV": 0.95, "dimensions_of_bonding": 3, "is_polar": false, "nearest_neighbours_Å": {"Sb–O": 1.95, "Bi–O": 2.03, "Y–O": 2.22}, "neighbours": {"Y": "6 O (4 at 2.22 and 2 at 2.30 Å) [YO₆ octahedron, angles 80 to 97°]", "Bi": "6 O (2 at 2.03 and 4 at 2.19 Å) [BiO₆ octahedron, angles 74 to 106°]", "Sb": "6 O (2 at 1.95 and 4 at 2.05 Å) [SbO₆ octahedron, angles 80 to 100°]", "O1": "1 Bi at 2.03 Å and 2 Y at 2.22 Å", "O2": "1 Sb at 1.95 Å and 2 Y at 2.22 Å", "O3": "1 Sb at 2.05 Å, 1 Bi at 2.19 Å and 1 Y at 2.30 Å"}, "shortest_distances_of_other_pairs_Å": {"Y–Y": 3.25, "Bi–Sb": 3.33, "Y–Sb": 3.82, "Y–Bi": 3.85}, "lowest_mixture_of_other_formulas": [{"formula": "Y3SbO7", "space_group": "Cmcm", "share_of_atoms": 0.611, "formation_energy_eV_per_atom": -3.247, "structure_is_from": "the Materials Project"}, {"formula": "BiO2", "space_group": "C2/c", "share_of_atoms": 0.167, "formation_energy_eV_per_atom": -1.1, "structure_is_from": "the Materials Project"}, {"formula": "BiSbO4", "space_group": "C2/c", "share_of_atoms": 0.167, "formation_energy_eV_per_atom": -1.516, "structure_is_from": "the Materials Project"}, {"formula": "O2", "space_group": "C2/m", "share_of_atoms": 0.056, "formation_energy_eV_per_atom": -0.028, "structure_is_from": "the Materials Project"}], "energy_above_that_mixture_meV_per_atom": 83}, "notes_on_the_results": {"notes": ["Through its 6 O, Y shares edges with 2 Y, and corners with 4 Bi and 4 Sb. Through its 6 O, Bi shares edges with 2 Sb, and corners with 8 Y. Through its 6 O, Sb shares edges with 2 Bi, and corners with 8 Y.", "The formation energy is relative to hcp Y (ferromagnetic in r²SCAN, unlike the real metal; the moments lower that metal by about 40 meV per Y atom), rhombohedral Bi, rhombohedral Sb and O₂ molecules.", "No moments survive from a start with parallel spins.", "The band gap is direct, at Γ.", "Spin–orbit coupling changes the gap by at most a third, and on average narrows the direct gaps by under a third of the least one, so the bands are taken not to be inverted by it.", "At its size, the gap in r²SCAN is typically 20 to 40% too narrow, by our tests, and can be under half the real one."]}, "run_times": {"relaxation_and_ground_state": ["The learned potential PET-MAD, first guess at the structure, which DFT may not use (12 atoms): 15 s on 4 vCPUs (AMD EPYC).", "r²SCAN single point, 4 runs (12 atoms): from 8 s (72 k-points) to 16 s (216 k-points) on 4 vCPUs (AMD EPYC), summing to 56 s.", "r²SCAN relaxation (12 atoms, 108 k-points, 5 steps): 18 s on 4 vCPUs (AMD EPYC).", "r²SCAN single point with band energies (12 atoms, 150 k-points, bands at 139 k-points): 8 s on 16 vCPUs (AMD EPYC).", "r²SCAN single point with band energies (12 atoms, 150 k-points, bands at 4 k-points): 9 s on 4 vCPUs (AMD EPYC).", "r²SCAN+SOC single point with band energies, 2 runs (12 atoms, 72 k-points): 7 s (bands at 10 k-points) and 11 s (with a search for the band edges over many further k-points) on 16 vCPUs (AMD EPYC).", "Together these used 13 vCPU-minutes."]}}